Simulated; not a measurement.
{"formula": "C30H26MnN4O4S2", "space_group": "P-1", "property": "orbital make-up of the electronic states", "method": {"name": "r²SCAN+rVV10, with Löwdin's projections of the states", "program": "our DFT code", "known_error": "In our tests on 61 crystals, our DFT code and VASP agreed within 0.05 eV on a centre and 1 point on a share nine times in ten, but another choice of orbitals often changes a share by 10 to 60% of itself, and typically moves a centre by 0.1 eV, or by 0.3 for an early metal's d and 0.7 for a metal's p."}, "notes": ["Our DFT code projects the states on free atoms' orbitals, made orthogonal by Löwdin's method, and our own script averages over energy, so counts and shares are approximate.", "A shell's centre is the mean energy of the middle 80% of its filled states, over all its element's atoms, and its marks are the means around their 10% and 90% points. Its count includes its share of the bonds, so a formally empty shell has one too.", "Energies are from the valence-band top, and states are counted down to −12 eV. A shell may have gaps between its marks, so its centre is a mean and needn't be a level. Weight in a distant band can pull a mark far out, and the centre too.", "The shares of the highest filled and the lowest empty state are means over any states that are degenerate with them. Those within 0.3 eV can differ, since a flatter band nearby can outweigh that state.", "The rest of the states lies in shells that aren't named, such as most elements' outer s, or in no orbital, as between the atoms. Most metals' empty p shells aren't projected on, so their neighbours' counts and shares take in part of that weight.", "The remaining notes are on the crystal's structure and ground state.", "Without a U, the gap in r²SCAN+rVV10 of a compound with moments on an open d shell can be several times too narrow.", "r²SCAN+rVV10 can choose the wrong magnetic order, or give one to a crystal that really has none."], "caution": "Some of these results are doubtful; see the notes after them.", "structure": {"cell": {"a": 8.921, "b": 9.02, "c": 9.305, "alpha": 88.82, "beta": 82.21, "gamma": 65.54}, "sites": [["N", "2i", 0.0197, 0.8127, 0.8552], ["N", "2i", 0.4864, 0.0162, 0.7406], ["H", "2i", 0.0151, 0.2328, 0.7425], ["H", "2i", 0.1684, 0.5867, 0.2055], ["H", "2i", 0.1636, 0.7239, 0.3449], ["H", "2i", 0.1388, 0.9082, 0.6073], ["H", "2i", 0.2066, 0.0657, 0.4111], ["H", "2i", 0.204, 0.3366, 0.0522], ["H", "2i", 0.2805, 0.2805, 0.6329], ["H", "2i", 0.2754, 0.4965, 0.8567], ["H", "2i", 0.2789, 0.1348, 0.2191], ["H", "2i", 0.3493, 0.4347, 0.4356], ["H", "2i", 0.3559, 0.6587, 0.6858], ["H", "2i", 0.363, 0.0457, 0.7756], ["H", "2i", 0.4295, 0.5684, 0.2337], ["Mn", "1a", 0, 0, 0], ["C", "2i", 0.0181, 0.7259, 0.7629], ["C", "2i", 0.1203, 0.714, 0.2427], ["C", "2i", 0.2655, 0.866, 0.5533], ["C", "2i", 0.3036, 0.954, 0.4413], ["C", "2i", 0.3346, 0.7602, 0.0883], ["C", "2i", 0.3325, 0.3122, 0.0132], ["C", "2i", 0.3685, 0.853, 0.9717], ["C", "2i", 0.3722, 0.3999, 0.9048], ["C", "2i", 0.3887, 0.7254, 0.5982], ["C", "2i", 0.4078, 0.2386, 0.5801], ["C", "2i", 0.4106, 0.1017, 0.1889], ["C", "2i", 0.4479, 0.3259, 0.4685], ["C", "2i", 0.4596, 0.637, 0.1464], ["C", "2i", 0.4594, 0.1868, 0.0778], ["C", "2i", 0.4677, 0.9002, 0.3737], ["O", "2i", 0.1684, 0.8071, 0.1344], ["O", "2i", 0.2498, 0.9668, 0.9171], ["S", "2i", 0.0113, 0.6101, 0.6358]], "relaxed_in": "r²SCAN+rVV10", "starting_structure": "a measured one from the Crystallography Open Database"}, "values": {"filled_shells": {"N 2p": {"electrons_per_atom": 3.4, "centre_eV": -5.65, "lower_mark_eV": -9.6, "upper_mark_eV": -1.5}, "H 1s": {"electrons_per_atom": 0.6, "centre_eV": -6.97, "lower_mark_eV": -10.5, "upper_mark_eV": -4.5}, "Mn 3d": {"electrons_per_atom": 5.2, "centre_eV": -2.08, "lower_mark_eV": -5.3, "upper_mark_eV": -0.3}, "C 2p": {"electrons_per_atom": 2.6, "centre_eV": -6.06, "lower_mark_eV": -10.0, "upper_mark_eV": -2.3}, "O 2p": {"electrons_per_atom": 4.4, "centre_eV": -5.67, "lower_mark_eV": -9.1, "upper_mark_eV": -2.0}, "S 3p": {"electrons_per_atom": 4.3, "centre_eV": -2.84, "lower_mark_eV": -6.8, "upper_mark_eV": -1.3}}, "shares_within_0.3_eV_of_the_valence_band_top_percent": {"Mn 3d": 63, "O 2p": 17, "N 2p": 6, "C 2p": 3, "S 3p": 1, "the rest": 10}, "shares_within_0.3_eV_of_the_conduction_band_bottom_percent": {"C 2p": 78, "N 2p": 11, "O 2p": 7, "the rest": 3}, "shares_of_the_highest_filled_state_percent": {"Mn 3d": 63, "O 2p": 17, "N 2p": 6, "C 2p": 3, "S 3p": 1, "the rest": 10}, "shares_of_the_lowest_empty_state_percent": {"C 2p": 75, "N 2p": 14, "O 2p": 6, "Mn 3d": 1, "the rest": 3}, "other_spins_edge_below_the_valence_band_top_eV": 0.77, "other_spins_edge_above_the_conduction_band_bottom_eV": 0.02, "top_and_bottom_have_opposite_spins": true}, "ground_state": {"method": "r²SCAN+rVV10", "program": "our DFT code", "energy_above_hull_meV_per_atom": 223, "magnetic_order": "ferromagnetic", "kind_of_order_is_decided_in_this_method": false}, "notes_on_the_results": {"notes": ["What a shell has below the lowest energy that is counted, as in the 2s bands of N, O and F, is left out, so its count can be short. That limit may run through a band here, so the marks and centres of H 1s and C 2p may depend on it.", "The remaining notes are on the crystal's structure and ground state.", "Its volume ends 5% smaller than in the measured structure from which it began. The calculation leaves out thermal and zero-point expansion.", "The magnetic order is undecided, since the lowest states are too close to rank with confidence. The spins lie 8.9 Å or more apart and hardly couple, so they would be paramagnetic at all but the lowest temperatures."]}, "run_times": {"this_property": ["Our DFT code, r²SCAN+rVV10 single point with density of states (67 atoms, 3×3×3 k-mesh, 294-point k-mesh for the density of states, spin-polarised): 4.4 min on 16 vCPUs (AMD EPYC)."]}}